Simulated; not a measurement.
{"formula": "AlAs", "space_group": "F-43m", "property": "the elastic constants, and the bulk, shear and Young's moduli", "method": {"name": "small strains, starting from the crystal as relaxed in revPBE", "program": "our DFT code", "run_in": "revPBE", "as_run": ["Our DFT code strained the relaxed crystal, in revPBE."], "in_general": "The cell is strained slightly along each independent direction, its atoms are relaxed, and the elastic constants are read from the stresses, in the ground state's own method and magnetic order. The moduli are Hill's means for a dense polycrystal at 0 K. They say how a perfect crystal gives at first, and nothing of when it yields or breaks. Our DFT code, VASP or ABINIT gives the forces and stresses, and our own scripts fit the constants to them. Outside our DFT code they also relax the atoms, and they correct VASP's stress for its cutoff."}, "notes": ["Our DFT code strained the relaxed crystal, in revPBE."], "structure": {"cell": {"a": 5.76}, "sites": [["Al", "4a", 0, 0, 0], ["As", "4c", 0.25, 0.25, 0.25]], "relaxed_in": "revPBE", "starting_structure": "a measured one from the Crystallography Open Database"}, "values": {"bulk_modulus_in_GPa": 65, "shear_modulus_in_GPa": 40, "Young's_modulus_in_GPa": 99}, "notes_on_the_results": {"notes": ["Elastic constants in GPa (atoms relaxed under strains of about 1%): C₁₁ = 101, C₁₂ = 46.2, C₄₄ = 50.6.", "A polycrystal, by Hill's mean: bulk modulus 64.6 GPa, shear modulus 39.7 GPa, Young's modulus 98.8 GPa, Poisson's ratio 0.24."]}, "run_times": {"this_calculation": ["Our DFT code, revPBE relaxation in a fixed cell for the elastic constants, 2 runs (2 atoms, 7×7×7 k-mesh, 3 steps): 4 to 6 s each on 4 vCPUs (Intel Xeon)."]}}